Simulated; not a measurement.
{"formula": "Fe2PdPt4Cu", "space_group": "P4mm", "property": "electric field gradients and quadrupole couplings", "method": {"name": "r²SCAN", "program": "our DFT code", "known_error": "In our tests on 74 crystals, none a known magnet or with a U, 83 quadrupole couplings lay typically 10% from the measured ones, but small ones can be far off, and in four salts with nearly degenerate d orbitals Fe's Mössbauer splittings were mostly 1.6 to 3 times too large."}, "notes": ["The gradients are for atoms at rest. Vzz is the tensor's principal value of largest size. A coupling is the size of eQVzz/h, for the isotope's tabulated quadrupole moment Q (Stone, IAEA, INDC(NDS)-0833, 2021). A site's number counts its element's sites in the structure's order. The gradients are calculated with harder PAW data than usual, which can change the gradients at elements other than Pt by about a tenth.", "Spin–orbit coupling is left out, which can move the gradients at and beside Pt. In our tests it moved some heavy elements' by next to nothing, and Bi's in Bi₂Se₃ by over half.", "The gradients are those of the magnetic state, whose order, uneven filling of the orbitals or slight distortion can give a site a gradient or an asymmetry that the structure's symmetry forbids. Where it makes a site's atoms differ, the largest is given. An NQR line leaves out the hyperfine field of that order, which would split it.", "The remaining notes are on the crystal's structure and ground state.", "r²SCAN puts the magnetic metals Cr, Fe and Co too low in energy beside many of their compounds, so one that has been made can seem unstable, most of all where that element is among its competing phases.", "r²SCAN can give a metal moments that are too large, or that the real one lacks, and can choose the wrong order."], "caution": "Some of these results are doubtful; see the notes after them.", "values": {"sites": {"Fe1": {"Vzz_1e21_V_per_m2": 2.02, "asymmetry": 0.0}, "Fe2": {"Vzz_1e21_V_per_m2": 1.89, "asymmetry": 0.0}, "Pd": {"Vzz_1e21_V_per_m2": -1.15, "asymmetry": 0.0, "isotope": "105Pd", "quadrupole_coupling_size_MHz": 18.3, "highest_NQR_line_MHz": 5.49}, "Cu": {"Vzz_1e21_V_per_m2": -0.65, "asymmetry": 0.0, "isotope": "63Cu", "quadrupole_coupling_size_MHz": 3.43, "highest_NQR_line_MHz": 1.72}}}, "structure": {"cell": {"a": 2.742, "c": 15.006}, "sites": [["Fe", "1a", 0, 0, 0], ["Fe", "1a", 0, 0, 0.2481], ["Pd", "1a", 0, 0, 0.5049], ["Pt", "1b", 0.5, 0.5, 0.124], ["Pt", "1b", 0.5, 0.5, 0.3676], ["Pt", "1b", 0.5, 0.5, 0.6396], ["Pt", "1b", 0.5, 0.5, 0.8798], ["Cu", "1a", 0, 0, 0.7576]], "relaxed_in": "r²SCAN", "starting_structure": "a calculated one, made by putting other elements into a structure from the Materials Project or the Crystallography Open Database and relaxing it with the learned potential PET-OMat"}, "ground_state": {"method": "r²SCAN", "program": "our DFT code", "energy_above_hull_meV_per_atom": 49, "magnetic_order": "ferromagnetic", "kind_of_order_is_decided_in_this_method": false}, "notes_on_the_results": {"notes": ["At Pt3, a coarser mesh of k-points changes the gradient by 17%.", "By Löwdin's projections, Pt1's d orbitals hold 9.06 electrons, and dxy + dx²−y² − (dxz + dyz)/2 − dz² is −0.07, with z along the axis of Vzz; Pt2's d orbitals hold 9.03 electrons, and dxy + dx²−y² − (dxz + dyz)/2 − dz² is −0.04, with z along the axis of Vzz; Pt4's d orbitals hold 9.10 electrons, and dxy + dx²−y² − (dxz + dyz)/2 − dz² is −0.06, with z along the axis of Vzz. These counts move charge from anions to cations, so they compare only between sites with like neighbours, and to about 0.03 electron. A positive imbalance makes Vzz more positive, but uneven p orbitals, which aren't counted, often outweigh it.", "The gradient at Pd, Pt1, Pt2, Pt3 and Pt4 is what is left of large parts that cancel. In our repeats of gradients over 0.3 × 10²¹ V/m² that passed our other checks, our DFT code's and VASP's sizes differed by over a quarter at 3 of 36 sites of Pd and 12 of 55 of Pt.", "At Fe1, Fe2, Pd and Cu, a coarser mesh of k-points may change the gradient by up to a quarter, or by 0.04 × 10²¹ V/m² where it is small.", "The remaining notes are on the crystal's structure and ground state.", "The magnetic order is undecided, since the lowest states are too close to rank with confidence."]}, "run_times": {"this_property": ["Our DFT code, r²SCAN single point with electric field gradients, 2 runs (8 atoms, spin-polarised, 800 eV cutoff): 1.7 min (1,536 k-points) and 3.7 min (3,528 k-points) on 16 vCPUs (AMD EPYC).", "Our DFT code, r²SCAN single point (8 atoms, 784 k-points, spin-polarised): 3.4 min on 4 vCPUs (AMD EPYC).", "Together these used 99 vCPU-minutes."]}}